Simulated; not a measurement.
{"material": "IrSn₂ on O-terminated diamond(110)", "family": "contacts to diamond", "design": {"semiconductor": "diamond", "face": "(110)", "contact": "IrSn2", "termination": "O"}, "name": "IrSn₂ on O-terminated diamond(110)", "semiconductor": "diamond", "semiconductor_face": "(110)", "contact": "IrSn2", "contact_structure": "relaxed from COD 9009019", "contact_space_group": "Fm-3m", "spin": "none, so any magnetic order is left out", "terminating_element": "O", "segregated_element": null, "method": "Periodic cells of alternating semiconductor and contact, each with two interfaces and its own orientation of the contact, which takes the strain. The learned potential PET-MAD chose each cell's endings and arrangement. Our DFT code then relaxed all but the semiconductor's middle in r²SCAN (PAW, 480 eV). A barrier joins r²SCAN's Fermi level to the bulk's HSE06 band edges through the electrostatic potential in that middle, with spin–orbit coupling in the valence edge. It and the interface energy are means of the cell's two interfaces. The interface energy is against the bulk semiconductor and the strained contact, whose strain energy is the learned potential's, at the chemical potentials given, which are in the middle of any range that is left free, and against the pure element for any added atoms. That with no reservoir has each cell at the potentials that favour it least, of those that the two crystals allow. A relaxation has settled once its forces are under 0.12 eV/Å and the next step promises under 0.03 eV, or once they are under 0.35 eV/Å and two steps have gained under 0.03 eV.", "check_against_measurements": {"summary": "This method failed its comparison with measurements on such contacts. Against published hole barriers of 38 contacts on bare or terminated diamond, it was 0.62 eV off (root mean square), and 0.31 eV too high on average. The difference between two contacts or terminations was 0.66 eV off, which ties with the 0.67 eV of predicting none. Compounds and interface energies are unchecked. That comparison came before terminated faces were made to keep their order, and a rerun of most of those cases was no better. The calculated gap is 5.30 eV, against a measured 5.47 (as quoted by Baumann and Nemanich, Journal of Applied Physics 83, 2072, 1998). So these values are this method's, and aren't known to be a real contact's.", "properties": {}}, "notes": ["with one cell, the barrier is that of the arrangement found, and another search could give a different one", "every interface is clean and at 0 K; the search lets the outer 3 to 4 Å of each crystal mix, which for a reactive metal can take up most or all of the contact, as that may be only 11 Å thick", "the search is short and can miss the lowest arrangement, and the barriers have no image lowering or band bending", "the k-mesh is shifted to leave out the zone's centre, so states at a band's very edge aren't sampled; a negative barrier means that the Fermi level lies in the band, and its size is rough", "VASP supplied the band edges' small steps from the k-mesh to the true extrema, and the spin–orbit shift", "each face has one terminating atom for each of its outer atoms, and the search favoured arrangements that keep that layer on it under the contact"], "electron_barrier_eV": 3.66, "hole_barrier_eV": 1.64, "hse06_band_gap_eV": 5.3, "interface_energy_J_per_m2": 1.77, "interface_energy_with_no_reservoir_J_per_m2": 1.94, "values_are": "means over the cells", "cells_without_a_result": 0, "barrier_standard_error_eV": 0.52, "barrier_standard_error_is": "from the 0.52 eV by which such a contact's cells usually scatter", "chemical_potentials_against_the_elements_eV": {"C": 0.0, "Ir": -0.57, "Sn": -0.29}, "cells": [{"contact_face": "(110)", "contact_strains_percent": [-3.1, -3.1], "area_angstrom2": 26.9, "formula": "C78Ir5O12Sn12", "electron_barrier_eV": 3.66, "hole_barrier_eV": 1.64, "interface_energy_J_per_m2": 1.77, "k_mesh": [6, 4, 1], "largest_force_eV_per_angstrom": 0.299, "relaxation_settled": true, "thickest_mixed_layer_angstrom": 0.0, "contact_atoms": 17, "contact_atoms_over_3.6_angstrom_from_the_semiconductors": 13, "structure_from_the_learned_potential": {"lattice_angstrom": [[2.518, 3.561, 0.0], [-5.035, 3.561, 0.0], [-0.337, -0.67, 32.62]], "species": ["Sn", "Sn", "Ir", "Ir", "Sn", "Sn", "O", "O", "O", "O", "O", "O", "C", "C", "C", "C", "C", "C", "C", "C", "C", "C", "C", "C", "C", "C", "C", "C", "C", "C", "C", "C", "C", "C", "C", "C", "C", "C", "C", "C", "C", "C", "C", "C", "C", "C", "C", "C", "C", "C", "C", "C", "C", "C", "C", "C", "C", "C", "C", "C", "C", "C", "C", "C", "C", "C", "C", "C", "C", "C", "C", "C", "C", "C", "C", "C", "C", "C", "C", "C", "C", "C", "C", "C", "C", "C", "C", "C", "C", "C", "O", "O", "O", "O", "O", "O", "Sn", "Sn", "Ir", "Sn", "Sn", "Sn", "Ir", "Sn", "Sn", "Ir", "Sn"], "cartesian_positions_angstrom": [[0.725, 3.914, -12.45], [-1.79, 5.701, -12.35], [-1.8, 3.038, -12.007], [1.887, 3.082, -10.361], [-3.253, 4.039, -9.924], [-0.752, 2.195, -9.625], [-2.417, 2.89, -8.402], [-2.31, 6.328, -8.282], [-1.56, 4.99, -8.211], [-3.894, 4.748, -8.037], [-0.181, 3.346, -7.99], [-1.024, 1.004, -7.933], [-2.492, 2.588, -7.014], [1.228, 1.809, -6.876], [-1.265, 5.35, -6.863], [-0.024, 2.691, -6.823], [-2.523, 6.183, -6.83], [-1.231, 1.736, -6.836], [-2.521, 3.56, -5.731], [-1.264, 4.42, -5.67], [-0.003, 0.026, -5.664], [-3.783, 4.447, -5.658], [-0.005, 3.573, -5.619], [1.256, 4.44, -5.613], [-2.52, 2.665, -4.428], [-1.263, 5.338, -4.416], [-2.515, 6.225, -4.407], [1.26, 1.779, -4.401], [-0.004, 2.669, -4.387], [-1.26, 1.781, -4.39], [-2.518, 3.561, -3.147], [-1.259, 4.451, -3.147], [-2.518, 7.121, -3.147], [-3.777, 4.451, -3.147], [0.0, 3.561, -3.147], [-1.259, 0.89, -3.147], [-1.259, 5.341, -1.888], [-2.518, 2.67, -1.888], [-3.777, 5.341, -1.888], [-2.518, 6.231, -1.888], [-1.259, 1.78, -1.888], [0.0, 2.67, -1.888], [-2.518, 3.561, -0.629], [-1.259, 4.451, -0.629], [-2.518, 7.121, -0.629], [-3.777, 4.451, -0.629], [0.0, 3.561, -0.629], [1.259, 4.451, -0.629], [-1.259, 5.341, 0.629], [-2.518, 2.67, 0.629], [-3.777, 5.341, 0.629], [-2.518, 6.231, 0.629], [-1.259, 1.78, 0.629], [0.0, 2.67, 0.629], [-2.518, 3.561, 1.888], [-1.259, 4.451, 1.888], [-2.518, 7.121, 1.888], [-3.777, 4.451, 1.888], [0.0, 3.561, 1.888], [1.259, 4.451, 1.888], [-1.259, 5.341, 3.147], [-2.518, 2.67, 3.147], [-3.777, 5.341, 3.147], [-2.518, 6.231, 3.147], [-1.259, 1.78, 3.147], [0.0, 2.67, 3.147], [-3.774, 4.452, 4.389], [0.009, -0.004, 4.391], [-1.252, 4.446, 4.413], [-2.514, 3.56, 4.41], [-1.257, 0.881, 4.404], [-0.001, 3.556, 4.421], [-2.517, 6.228, 5.634], [-3.769, 5.336, 5.636], [-2.512, 2.664, 5.669], [-1.255, 5.339, 5.678], [-1.263, 1.775, 5.664], [0.002, 2.658, 5.684], [0.007, 0.01, 6.851], [-3.77, 4.435, 6.855], [1.268, 4.422, 6.926], [-2.512, 3.586, 6.925], [-1.256, 4.444, 6.972], [0.01, 3.564, 6.975], [-2.537, 6.269, 8.055], [-3.743, 5.298, 8.061], [-2.5, 2.65, 8.11], [-1.259, 1.8, 8.11], [-1.282, 5.415, 8.21], [0.038, 2.596, 8.228], [-3.539, 4.56, 9.161], [2.29, 3.435, 9.162], [-1.552, 1.531, 9.496], [-2.218, 2.887, 9.511], [-1.382, 5.015, 9.53], [0.141, 2.956, 9.575], [-3.137, 5.779, 10.685], [-0.668, 3.976, 11.139], [1.74, 2.311, 13.22], [-0.85, 1.463, 13.301], [-3.243, 3.166, 13.371], [0.537, 3.155, 15.604], [-2.026, 2.297, 15.712], [-2.074, 5.002, 15.644], [-3.243, 3.155, 18.029], [1.745, 2.3, 17.97], [-0.804, 1.43, 17.988]]}, "structure_relaxed_in_r2scan": {"lattice_angstrom": [[2.518, 3.561, 0.0], [-5.035, 3.561, 0.0], [-0.366, -0.687, 32.726]], "species": ["Sn", "Sn", "Ir", "Ir", "Sn", "Sn", "O", "O", "O", "O", "O", "O", "C", "C", "C", "C", "C", "C", "C", "C", "C", "C", "C", "C", "C", "C", "C", "C", "C", "C", "C", "C", "C", "C", "C", "C", "C", "C", "C", "C", "C", "C", "C", "C", "C", "C", "C", "C", "C", "C", "C", "C", "C", "C", "C", "C", "C", "C", "C", "C", "C", "C", "C", "C", "C", "C", "C", "C", "C", "C", "C", "C", "C", "C", "C", "C", "C", "C", "C", "C", "C", "C", "C", "C", "C", "C", "C", "C", "C", "C", "O", "O", "O", "O", "O", "O", "Sn", "Sn", "Ir", "Sn", "Sn", "Sn", "Ir", "Sn", "Sn", "Ir", "Sn"], "cartesian_positions_angstrom": [[0.779, 3.934, -12.528], [-1.752, 5.732, -12.41], [-1.752, 3.06, -12.004], [1.924, 3.126, -10.389], [-3.166, 4.047, -9.959], [-0.657, 2.217, -9.634], [-2.386, 2.934, -8.356], [-2.262, 6.388, -8.274], [-1.582, 5.052, -8.236], [-3.926, 4.864, -8.116], [-0.182, 3.408, -7.954], [-1.048, 0.994, -7.925], [-2.492, 2.604, -7.006], [1.23, 1.821, -6.898], [-1.267, 5.357, -6.868], [-0.02, 2.715, -6.832], [-2.514, 6.202, -6.842], [-1.238, 1.732, -6.838], [-2.513, 3.568, -5.725], [-1.255, 4.432, -5.678], [-0.003, 0.03, -5.664], [-3.782, 4.448, -5.676], [-0.003, 3.573, -5.617], [1.258, 4.443, -5.611], [-2.519, 2.67, -4.428], [-1.263, 5.346, -4.416], [-2.515, 6.227, -4.41], [1.263, 1.779, -4.411], [-0.001, 2.671, -4.389], [-1.257, 1.784, -4.39], [-2.518, 3.561, -3.147], [-1.259, 4.451, -3.147], [-2.518, 7.121, -3.147], [-3.777, 4.451, -3.147], [0.0, 3.561, -3.147], [-1.259, 0.89, -3.147], [-1.259, 5.341, -1.888], [-2.518, 2.67, -1.888], [-3.777, 5.341, -1.888], [-2.518, 6.231, -1.888], [-1.259, 1.78, -1.888], [0.0, 2.67, -1.888], [-2.518, 3.561, -0.629], [-1.259, 4.451, -0.629], [-2.518, 7.121, -0.629], [-3.777, 4.451, -0.629], [0.0, 3.561, -0.629], [1.259, 4.451, -0.629], [-1.259, 5.341, 0.629], [-2.518, 2.67, 0.629], [-3.777, 5.341, 0.629], [-2.518, 6.231, 0.629], [-1.259, 1.78, 0.629], [0.0, 2.67, 0.629], [-2.518, 3.561, 1.888], [-1.259, 4.451, 1.888], [-2.518, 7.121, 1.888], [-3.777, 4.451, 1.888], [0.0, 3.561, 1.888], [1.259, 4.451, 1.888], [-1.259, 5.341, 3.147], [-2.518, 2.67, 3.147], [-3.777, 5.341, 3.147], [-2.518, 6.231, 3.147], [-1.259, 1.78, 3.147], [0.0, 2.67, 3.147], [-3.78, 4.452, 4.392], [0.002, -0.002, 4.391], [-1.254, 4.448, 4.418], [-2.516, 3.562, 4.41], [-1.259, 0.889, 4.41], [-0.001, 3.562, 4.42], [-2.518, 6.231, 5.635], [-3.774, 5.34, 5.636], [-2.511, 2.672, 5.68], [-1.252, 5.344, 5.683], [-1.263, 1.778, 5.68], [-0.003, 2.665, 5.686], [0.001, 0.008, 6.851], [-3.774, 4.44, 6.852], [1.26, 4.423, 6.936], [-2.513, 3.587, 6.936], [-1.26, 4.449, 6.981], [0.006, 3.562, 6.983], [-2.543, 6.272, 8.056], [-3.748, 5.295, 8.061], [-2.504, 2.653, 8.124], [-1.268, 1.796, 8.126], [-1.29, 5.414, 8.217], [0.035, 2.594, 8.229], [-3.539, 4.543, 9.151], [2.285, 3.46, 9.149], [-1.57, 1.537, 9.523], [-2.211, 2.896, 9.53], [-1.405, 5.018, 9.538], [0.156, 2.974, 9.564], [-3.132, 5.78, 10.658], [-0.653, 3.977, 11.176], [1.776, 2.284, 13.188], [-0.781, 1.422, 13.278], [-3.231, 3.155, 13.35], [0.583, 3.127, 15.586], [-1.982, 2.27, 15.641], [-2.038, 4.98, 15.635], [-3.185, 3.121, 18.03], [1.79, 2.276, 17.985], [-0.753, 1.404, 17.922]]}}], "notes_on_the_results": {"notes": ["the search could add or remove atoms at the chemical potentials given, as if from a reservoir, and the interface energy includes what that gained; had the two crystals been their only source, with pure elements left over, the same cells would give 1.94 J/m², or less if those elements reacted in turn"]}, "run_times": ["structure search with the learned potential PET-MAD (107 atoms): 978 s on 16 vCPUs (AMD EPYC).", "r²SCAN relaxation in our DFT code (107 atoms): 116 s on 16 vCPUs (AMD EPYC).", "r²SCAN single point in our DFT code (107 atoms): 220 s on 16 vCPUs (Intel Xeon)."]}